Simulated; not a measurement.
{"formula": "Ni", "space_group": "I4/mmm", "property": "plasma frequency and Fermi velocity", "method": {"name": "r²SCAN", "program": "The DFT code and BoltzTraP2 26.3.1", "known_error": "In our tests on 28 metals, its plasma frequencies missed the measured ones by 13% in the median and were mostly too high, most of all in the magnets Fe and FeSn, at 1.7 and 2.6 times the measured."}, "notes": ["BoltzTraP2 interpolated the bands from 1470 irreducible k-points. The sums over the Fermi surface are at 300 K, without spin–orbit coupling. The plasma frequency is Drude's, unscreened. All electrons are taken to have one mean free path λ, which isn't calculated. Correlations that make electrons heavier are left out.", "These are the figures of the magnetic order that is given, and can change much with that order.", "The remaining notes are on the crystal's structure and ground state.", "r²SCAN can give a metal moments that are too large, or that the real one lacks, and can choose the wrong order."], "structure": {"cell": {"a": 2.92, "c": 2.491}, "sites": [["Ni", "2a", 0, 0, 0]], "relaxed_in": "r²SCAN", "starting_structure": "a calculated one from the Alexandria database"}, "values": {"plasma_frequency_eV": 7.78, "rms_fermi_velocity_1e5_m_per_s": 4.93, "resistivity_times_mean_free_path_1e-16_ohm_m2": 4.54, "lowest_plasma_frequency_eV": 7.46, "highest_plasma_frequency_eV": 8.39, "resistivity_times_mean_free_path_along_best_axis_1e-16_ohm_m2": 3.5, "resistivity_times_mean_free_path_along_worst_axis_1e-16_ohm_m2": 5.33, "spin_polarisation_of_current_percent": 5}, "measured": ["Measured on Ni (Fm-3m): plasma energy 4.88 eV (Drude fit by eye to infrared optical constants).", "Measured on Ni (Fm-3m): plasma energy 4.9 eV.", "Measured on Ni (Fm-3m): product of resistivity and mean free path 18.3 10⁻¹⁶ Ω m² (film, 295 K, by Fuchs' model, Fuchs-Sondheimer fit of resistivity against thickness)."], "ground_state": {"method": "r²SCAN", "program": "dft", "energy_above_hull_meV_per_atom": 90, "magnetic_order": "ferromagnetic"}, "notes_on_the_results": {"notes": ["The plasma frequency is 7.46 eV in the ab plane and 8.39 along c, with a root mean square of 7.78.", "The resistivity times λ is 5.33 × 10⁻¹⁶ Ω m² in the ab plane and 3.50 along c, with a harmonic mean of 4.54.", "The mean plasma frequency is 5.63 eV for the majority spin and 5.37 eV for the minority spin, which add in squares. In these sums the two spins have 0.14 and 0.87 states per eV and atom, with root-mean-square velocities of 9.45 and 3.67 × 10⁵ m/s. With one relaxation time, the current's spin polarisation is 5%, in favour of the majority spin.", "The remaining notes are on the crystal's structure and ground state.", "The crystal lies 90 meV per atom above another structure of this formula, a measured one (COD 9013024) in space group Fm-3m."]}, "run_times": {"this_property": ["r²SCAN single point with band energies, 3 runs (1 atom, 27×27×27 k-mesh, spin-polarised): from 20 s (bands at 550 k-points) to 23 s (bands at 320 k-points) on 4 vCPUs (Intel Xeon), summing to 64 s.", "BoltzTraP2, band interpolation and Boltzmann transport, 2 runs (1 atom, 5 bands): 13 s (550 irreducible k-points) and 20 s (1,470 irreducible k-points) on 4 vCPUs (AMD EPYC).", "Together these used 6.5 vCPU-minutes."]}}